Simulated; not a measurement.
{"formula": "BiIn2S4", "space_group": "P4/nnc", "property": "shifts of the vibrations at Γ with pressure", "method": {"name": "harmonic modes at Γ, from force constants by displacements in r²SCAN+rVV10, in cells with 2% less and more volume, with the shape and atoms relaxed", "program": "The DFT code, with our own scripts for the modes and their slopes", "known_error": "In our tests on 14 insulators without moments, half of 62 measured slopes, all under 10 cm⁻¹ per GPa, were met within 0.4, and nine in ten within 1.1."}, "notes": ["A Grüneisen parameter is −d ln ν/d ln V, and a slope is that times the frequency over the bulk modulus, both at zero pressure and 0 K.", "Under 50 cm⁻¹ neither a Grüneisen parameter nor a slope counts as a value, since a small error in the forces can change them much.", "In our tests, two codes' Grüneisen parameters differed by up to 0.15 for lines above 170 cm⁻¹, and mostly by up to 0.4 for those from 90 to 150, and none under 90 was compared. For a line near 90 cm⁻¹ that pressure softens fast, they were −5.9 and −4.4.", "Polar modes are taken at their transverse frequencies.", "The vibrations are calculated without spin–orbit coupling, which can shift them with such heavy atoms.", "The remaining notes are on the crystal's structure and ground state.", "Without spin–orbit coupling, the gap in r²SCAN+rVV10 of a compound of Pb, Bi or Po can be far wider than the real one, as it is in PbTe and Bi₂Te₃.", "With spin–orbit coupling a gap in r²SCAN+rVV10 is usually too narrow, so it needn't be nearer the real one than the gap without."], "structure": {"origin_choice": 2, "cell": {"a": 7.565, "c": 13.199}, "sites": [["Bi", "4e", 0.25, 0.25, 0.1284], ["In", "4c", 0.25, 0.75, 0.75], ["In", "4d", 0.25, 0.75, 0], ["S", "16k", 0.0797, 0.5724, 0.6256]], "relaxed_in": "r²SCAN+rVV10", "starting_structure": "a guess, made by putting other elements into another crystal's structure, and relaxing or resizing it with learned potentials"}, "values": {"highest_mode_slope_cm-1_per_GPa": 5.4, "highest_mode_gruneisen_parameter": 0.33, "least_gruneisen_parameter_of_modes_from_50_cm-1": -0.2, "modes": [{"frequency_cm-1": 25, "symmetry": "Eg", "allowed_in": "Raman", "gruneisen_parameter": null, "slope_cm-1_per_GPa": null, "kinetic_energy_and_motion": "Bi 46%, In 37%, S 17%"}, {"frequency_cm-1": 34, "symmetry": "Eu", "allowed_in": "infrared", "gruneisen_parameter": null, "slope_cm-1_per_GPa": null, "kinetic_energy_and_motion": "In 66%, Bi 18%, S 16%"}, {"frequency_cm-1": 42, "symmetry": "Eg", "allowed_in": "Raman", "gruneisen_parameter": null, "slope_cm-1_per_GPa": null, "kinetic_energy_and_motion": "In 65%, Bi 21%"}, {"frequency_cm-1": 43, "symmetry": "Eu", "allowed_in": "infrared", "gruneisen_parameter": null, "slope_cm-1_per_GPa": null, "kinetic_energy_and_motion": "In 53%, Bi 24%, S 23%"}, {"frequency_cm-1": 44, "symmetry": "A2g", "allowed_in": "neither Raman nor infrared", "gruneisen_parameter": null, "slope_cm-1_per_GPa": null, "kinetic_energy_and_motion": "Bi 99%"}, {"frequency_cm-1": 53, "symmetry": "Eg", "allowed_in": "Raman", "gruneisen_parameter": 0.4, "slope_cm-1_per_GPa": 0.9, "kinetic_energy_and_motion": "In 61%, Bi 25%"}, {"frequency_cm-1": 59, "symmetry": "A2u", "allowed_in": "infrared", "gruneisen_parameter": 0.2, "slope_cm-1_per_GPa": 0.4, "kinetic_energy_and_motion": "Bi 63%, In 26%"}, {"frequency_cm-1": 61, "symmetry": "Eu", "allowed_in": "infrared", "gruneisen_parameter": -0.2, "slope_cm-1_per_GPa": -0.7, "kinetic_energy_and_motion": "In 77%, S 15%"}, {"frequency_cm-1": 62, "symmetry": "B2g", "allowed_in": "Raman", "gruneisen_parameter": 1.7, "slope_cm-1_per_GPa": 4.8, "kinetic_energy_and_motion": "In 72%, S 28%"}, {"frequency_cm-1": 66, "symmetry": "Eg", "allowed_in": "Raman", "gruneisen_parameter": 0.1, "slope_cm-1_per_GPa": 0.2, "kinetic_energy_and_motion": "In 82%, S 15%"}, {"frequency_cm-1": 71, "symmetry": "Eg", "allowed_in": "Raman", "gruneisen_parameter": 1.0, "slope_cm-1_per_GPa": 3.2, "kinetic_energy_and_motion": "Bi 54%, In 25%, S 22%"}, {"frequency_cm-1": 79, "symmetry": "Eu", "allowed_in": "infrared", "gruneisen_parameter": 0.6, "slope_cm-1_per_GPa": 2.2, "kinetic_energy_and_motion": "Bi 58%, In 33%"}, {"frequency_cm-1": 91, "symmetry": "Eg", "allowed_in": "Raman", "gruneisen_parameter": 0.6, "slope_cm-1_per_GPa": 2.5, "kinetic_energy_and_motion": "In 54%, Bi 28%, S 18%"}, {"frequency_cm-1": 91, "symmetry": "Eu", "allowed_in": "infrared", "gruneisen_parameter": 0.5, "slope_cm-1_per_GPa": 2.1, "kinetic_energy_and_motion": "In 49%, Bi 37%"}, {"frequency_cm-1": 105, "symmetry": "A1u", "allowed_in": "neither Raman nor infrared", "gruneisen_parameter": 0.0, "slope_cm-1_per_GPa": 0.1, "kinetic_energy_and_motion": "Bi 87%"}, {"frequency_cm-1": 107, "symmetry": "A1g", "allowed_in": "Raman", "gruneisen_parameter": -0.2, "slope_cm-1_per_GPa": -0.9, "kinetic_energy_and_motion": "Bi 100%"}, {"frequency_cm-1": 109, "symmetry": "B2u", "allowed_in": "neither Raman nor infrared", "gruneisen_parameter": 0.2, "slope_cm-1_per_GPa": 0.9, "kinetic_energy_and_motion": "In 69%, S 31%"}, {"frequency_cm-1": 111, "symmetry": "B1g", "allowed_in": "Raman", "gruneisen_parameter": 0.2, "slope_cm-1_per_GPa": 0.9, "kinetic_energy_and_motion": "In 71%, S 29%"}, {"frequency_cm-1": 122, "symmetry": "A2g", "allowed_in": "neither Raman nor infrared", "gruneisen_parameter": 0.5, "slope_cm-1_per_GPa": 3.0, "kinetic_energy_and_motion": "In 69%, S 30%"}, {"frequency_cm-1": 124, "symmetry": "A1u", "allowed_in": "neither Raman nor infrared", "gruneisen_parameter": 0.3, "slope_cm-1_per_GPa": 1.8, "kinetic_energy_and_motion": "In 62%, S 25%"}, {"frequency_cm-1": 152, "symmetry": "Eu", "allowed_in": "infrared", "gruneisen_parameter": 0.7, "slope_cm-1_per_GPa": 4.6, "kinetic_energy_and_motion": "S 85%"}, {"frequency_cm-1": 154, "symmetry": "B2g", "allowed_in": "Raman", "gruneisen_parameter": 0.2, "slope_cm-1_per_GPa": 1.8, "kinetic_energy_and_motion": "In 70%, S 30%"}, {"frequency_cm-1": 156, "symmetry": "Eg", "allowed_in": "Raman", "gruneisen_parameter": 0.7, "slope_cm-1_per_GPa": 5.1, "kinetic_energy_and_motion": "S 85%"}, {"frequency_cm-1": 164, "symmetry": "A2u", "allowed_in": "infrared", "gruneisen_parameter": 0.3, "slope_cm-1_per_GPa": 2.6, "kinetic_energy_and_motion": "In 65%, S 35%"}, {"frequency_cm-1": 170, "symmetry": "Eu", "allowed_in": "infrared", "gruneisen_parameter": 0.6, "slope_cm-1_per_GPa": 4.7, "kinetic_energy_and_motion": "S 88%"}, {"frequency_cm-1": 174, "symmetry": "Eg", "allowed_in": "Raman", "gruneisen_parameter": 0.59, "slope_cm-1_per_GPa": 4.8, "kinetic_energy_and_motion": "S 88%"}, {"frequency_cm-1": 194, "symmetry": "B2u", "allowed_in": "neither Raman nor infrared", "gruneisen_parameter": 0.81, "slope_cm-1_per_GPa": 7.3, "kinetic_energy_and_motion": "S 98%"}, {"frequency_cm-1": 196, "symmetry": "B1u", "allowed_in": "neither Raman nor infrared", "gruneisen_parameter": 0.81, "slope_cm-1_per_GPa": 7.4, "kinetic_energy_and_motion": "S 100%"}, {"frequency_cm-1": 205, "symmetry": "A2g", "allowed_in": "neither Raman nor infrared", "gruneisen_parameter": 1.06, "slope_cm-1_per_GPa": 10.0, "kinetic_energy_and_motion": "S 99%"}, {"frequency_cm-1": 205, "symmetry": "B1g", "allowed_in": "Raman", "gruneisen_parameter": 0.67, "slope_cm-1_per_GPa": 6.4, "kinetic_energy_and_motion": "S 100%"}, {"frequency_cm-1": 208, "symmetry": "B2g", "allowed_in": "Raman", "gruneisen_parameter": 0.6, "slope_cm-1_per_GPa": 5.8, "kinetic_energy_and_motion": "S 88%"}, {"frequency_cm-1": 208, "symmetry": "A1g", "allowed_in": "Raman", "gruneisen_parameter": 1.05, "slope_cm-1_per_GPa": 10.1, "kinetic_energy_and_motion": "S 100%"}, {"frequency_cm-1": 217, "symmetry": "A1u", "allowed_in": "neither Raman nor infrared", "gruneisen_parameter": 0.91, "slope_cm-1_per_GPa": 9.1, "kinetic_energy_and_motion": "S 99%"}, {"frequency_cm-1": 218, "symmetry": "A2u", "allowed_in": "infrared", "gruneisen_parameter": 0.75, "slope_cm-1_per_GPa": 7.6, "kinetic_energy_and_motion": "S 89%"}, {"frequency_cm-1": 258, "symmetry": "Eu", "allowed_in": "infrared", "gruneisen_parameter": 0.16, "slope_cm-1_per_GPa": 1.9, "kinetic_energy_and_motion": "S 84%, In 16%; stretches In–S"}, {"frequency_cm-1": 259, "symmetry": "A2u", "allowed_in": "infrared", "gruneisen_parameter": 0.14, "slope_cm-1_per_GPa": 1.7, "kinetic_energy_and_motion": "S 67%, In 33%; stretches In–S"}, {"frequency_cm-1": 264, "symmetry": "Eg", "allowed_in": "Raman", "gruneisen_parameter": 0.33, "slope_cm-1_per_GPa": 4.1, "kinetic_energy_and_motion": "S 84%, In 15%; stretches In–S"}, {"frequency_cm-1": 265, "symmetry": "B1u", "allowed_in": "neither Raman nor infrared", "gruneisen_parameter": 0.07, "slope_cm-1_per_GPa": 0.9, "kinetic_energy_and_motion": "S 100%; stretches In–S"}, {"frequency_cm-1": 265, "symmetry": "Eu", "allowed_in": "infrared", "gruneisen_parameter": 0.4, "slope_cm-1_per_GPa": 5.0, "kinetic_energy_and_motion": "S 85%, In 15%; stretches In–S"}, {"frequency_cm-1": 270, "symmetry": "Eg", "allowed_in": "Raman", "gruneisen_parameter": 0.44, "slope_cm-1_per_GPa": 5.5, "kinetic_energy_and_motion": "S 87%; stretches In–S"}, {"frequency_cm-1": 273, "symmetry": "B2g", "allowed_in": "Raman", "gruneisen_parameter": 0.33, "slope_cm-1_per_GPa": 4.2, "kinetic_energy_and_motion": "S 72%, In 28%; stretches In–S"}, {"frequency_cm-1": 275, "symmetry": "B2u", "allowed_in": "neither Raman nor infrared", "gruneisen_parameter": 0.13, "slope_cm-1_per_GPa": 1.6, "kinetic_energy_and_motion": "S 82%, In 18%; stretches In–S"}, {"frequency_cm-1": 277, "symmetry": "A1g", "allowed_in": "Raman", "gruneisen_parameter": 0.28, "slope_cm-1_per_GPa": 3.6, "kinetic_energy_and_motion": "S 100%; stretches In–S"}, {"frequency_cm-1": 278, "symmetry": "B1g", "allowed_in": "Raman", "gruneisen_parameter": 0.17, "slope_cm-1_per_GPa": 2.2, "kinetic_energy_and_motion": "S 80%, In 20%; stretches In–S"}, {"frequency_cm-1": 284, "symmetry": "Eu", "allowed_in": "infrared", "gruneisen_parameter": 0.48, "slope_cm-1_per_GPa": 6.3, "kinetic_energy_and_motion": "S 80%, In 19%; stretches In–S"}, {"frequency_cm-1": 287, "symmetry": "A2g", "allowed_in": "neither Raman nor infrared", "gruneisen_parameter": 0.12, "slope_cm-1_per_GPa": 1.5, "kinetic_energy_and_motion": "S 90%; stretches In–S"}, {"frequency_cm-1": 293, "symmetry": "Eu", "allowed_in": "infrared", "gruneisen_parameter": 0.57, "slope_cm-1_per_GPa": 7.8, "kinetic_energy_and_motion": "S 79%, In 20%; stretches In–S"}, {"frequency_cm-1": 293, "symmetry": "A1u", "allowed_in": "neither Raman nor infrared", "gruneisen_parameter": 0.14, "slope_cm-1_per_GPa": 1.9, "kinetic_energy_and_motion": "S 89%; stretches In–S"}, {"frequency_cm-1": 296, "symmetry": "Eg", "allowed_in": "Raman", "gruneisen_parameter": 0.52, "slope_cm-1_per_GPa": 7.1, "kinetic_energy_and_motion": "S 80%, In 19%; stretches In–S"}, {"frequency_cm-1": 305, "symmetry": "Eg", "allowed_in": "Raman", "gruneisen_parameter": 0.58, "slope_cm-1_per_GPa": 8.3, "kinetic_energy_and_motion": "S 77%, In 22%; stretches In–S"}, {"frequency_cm-1": 319, "symmetry": "A1g", "allowed_in": "Raman", "gruneisen_parameter": 0.16, "slope_cm-1_per_GPa": 2.3, "kinetic_energy_and_motion": "S 100%; stretches In–S"}, {"frequency_cm-1": 323, "symmetry": "B1u", "allowed_in": "neither Raman nor infrared", "gruneisen_parameter": 0.28, "slope_cm-1_per_GPa": 4.2, "kinetic_energy_and_motion": "S 100%; stretches In–S"}, {"frequency_cm-1": 335, "symmetry": "B1g", "allowed_in": "Raman", "gruneisen_parameter": 0.32, "slope_cm-1_per_GPa": 5.0, "kinetic_energy_and_motion": "S 91%; stretches In–S"}, {"frequency_cm-1": 336, "symmetry": "B2u", "allowed_in": "neither Raman nor infrared", "gruneisen_parameter": 0.28, "slope_cm-1_per_GPa": 4.3, "kinetic_energy_and_motion": "S 89%; stretches In–S"}, {"frequency_cm-1": 337, "symmetry": "A2g", "allowed_in": "neither Raman nor infrared", "gruneisen_parameter": 0.19, "slope_cm-1_per_GPa": 2.9, "kinetic_energy_and_motion": "S 81%, In 19%; stretches In–S"}, {"frequency_cm-1": 337, "symmetry": "A1u", "allowed_in": "neither Raman nor infrared", "gruneisen_parameter": 0.17, "slope_cm-1_per_GPa": 2.6, "kinetic_energy_and_motion": "S 80%, In 20%; stretches In–S"}, {"frequency_cm-1": 345, "symmetry": "A2u", "allowed_in": "infrared", "gruneisen_parameter": 0.16, "slope_cm-1_per_GPa": 2.6, "kinetic_energy_and_motion": "S 76%, In 24%; stretches In–S"}, {"frequency_cm-1": 355, "symmetry": "B2g", "allowed_in": "Raman", "gruneisen_parameter": 0.33, "slope_cm-1_per_GPa": 5.4, "kinetic_energy_and_motion": "S 82%, In 18%; stretches In–S"}], "bulk_modulus_GPa": 22, "percent_change_of_axes_for_1_percent_of_volume": {"a": 0.42, "c": 0.17}}, "ground_state": {"method": "r²SCAN+rVV10", "program": "dft", "energy_above_hull_meV_per_atom": 41, "magnetic_order": "none"}, "notes_on_the_results": {"notes": ["A separate calculation of its harmonic spectrum, by frozen waves, found no imaginary mode at its own wavevectors."]}, "run_times": {"this_property": ["r²SCAN+rVV10 relaxation in a fixed cell, 5 runs (28 atoms, 75 k-points): from 21 s (3 steps) to 30 s (4 steps) on 16 vCPUs (AMD EPYC), summing to 2.0 min.", "r²SCAN+rVV10 finite-difference Γ-point phonons with their ground state, 3 runs (28 atoms, 18 k-points): 1.9 to 2.1 min each on 16 vCPUs (AMD EPYC), summing to 6.0 min.", "Together these used 2.1 vCPU-hours."]}}